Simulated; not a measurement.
{"formula": "Ir3In7", "space_group": "Im-3m", "property": "Mössbauer parameters", "of": {"nucleus": "193Ir"}, "method": {"name": "r²SCAN", "program": "dft", "known_error": "These runs use's own PAW data, which differ from the ground state's."}, "notes": ["Spin–orbit coupling is left out, which can move the gradients at and beside Ir and In. In our tests it moved some heavy elements' by next to nothing, and Bi's in Bi₂Se₃ by over half."], "values": {"sites": {"Ir": {"isomer_shift_mm_per_s": -0.53, "quadrupole_splitting_mm_per_s": -2.13, "Vzz_1e21_V_per_m2": -13.8, "asymmetry": 0, "Vzz_axis": "along ⟨100⟩ (towards a neighbouring Ir)"}}}, "structure": {"cell": {"a": 9.448}, "sites": [["Ir", "12e", 0.3477, 0, 0], ["In", "12d", 0.25, 0, 0.5], ["In", "16f", 0.1586, 0.1586, 0.1586]], "relaxed_in": "r²SCAN", "starting_structure": "a calculated one from the Alexandria database"}, "ground_state": {"method": "r²SCAN", "program": "dft", "energy_above_hull_meV_per_atom": 20, "magnetic_order": "none"}, "notes_on_the_results": {"notes": ["The parameters are for atoms at rest. Velocities are for the γ ray of 73 keV. The splitting has the sign of eQVzz, for the ground level's tabulated quadrupole moment Q of +751 mb (Stone, IAEA, INDC(NDS)-0833, 2021).", "By Löwdin's projections in the DFT code, Ir's d orbitals hold 8.24 electrons, and dxy + dx²−y² − (dxz + dyz)/2 − dz² is +0.07, with z along the axis of Vzz. These counts move charge from anions to cations, so they compare only between sites with like neighbours, and to about 0.03 electron. A positive imbalance makes Vzz more positive, but uneven p orbitals, which aren't counted, often outweigh it.", "The isomer shift is against Ir metal, from the density at the nucleus by a straight line that is fitted to the measured shifts of 7 sites. So few sites make the known error itself unsure, and five of them are complex ions, which we calculated in salts of our own choice."]}, "run_times": {"this_property": ["r²SCAN single point with electric field gradients (20 atoms, 8×8×8 k-mesh): 71 s on 4 vCPUs (Intel Xeon).", "r²SCAN single point with electric field gradients on a coarser k-mesh as a check (20 atoms, 6×6×6 k-mesh): 34 s on 4 vCPUs (Intel Xeon).", "r²SCAN single point (20 atoms, 6×6×6 k-mesh): 34 s on 4 vCPUs (Intel Xeon).", "Together these used 9.3 vCPU-minutes."]}}